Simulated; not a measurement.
{"formula": "CaFe2Si2", "space_group": "I4/mmm", "property": "magnetic ground state among collinear orders", "method": {"name": "r²SCAN", "program": "dft", "known_error": "On metals of V to Ni other than oxides and halides in our tests, it told rightly whether a magnet has a net moment or is an antiferromagnet in 82 of 96, made strong magnets' net moments 14% too large on average, and gave moments to 13 of 22 that have no magnetic order."}, "notes": ["The moments are spins alone, and a site's is that within a sphere whose radius is about 0.4 of its atom's shortest bond.", "r²SCAN puts the magnetic metals Cr, Fe and Co too low in energy beside many of their compounds, so one that has been made can seem unstable, most of all where that element is among its competing phases.", "r²SCAN can give a metal moments that are too large, or that the real one lacks, and can choose the wrong order."], "caution": "Some of these results are doubtful; see the notes after them.", "values": {"magnetic_order": "antiferromagnetic", "kind_of_order_is_decided_in_this_method": true, "net_moment_μB_per_formula_unit": 0.0, "site_moments_μB": {"Fe": [2.35, -2.35], "Si": [0.03, -0.03]}, "list_of_orders": [{"order": "parallel spins", "energy_meV_per_magnetic_atom": 0}, {"order": "spins opposed in none of the Fe–Fe pairs at 2.72 Å, none at 3.85 Å and half at 5.26 Å", "energy_meV_per_magnetic_atom": 9.5}, {"order": "spins opposed in none of the Fe–Fe pairs at 2.72 Å, none at 3.85 Å and all at 5.26 Å", "energy_meV_per_magnetic_atom": 19.9}, {"order": "spins opposed in 1/4 of the Fe–Fe pairs at 2.72 Å, half at 3.85 Å and none at 5.26 Å", "energy_meV_per_magnetic_atom": 28}, {"order": "the ground state's order (spins opposed in half of the Fe–Fe pairs at 2.72 Å, half at 3.85 Å and half at 5.26 Å)", "energy_meV_per_magnetic_atom": 31}, {"order": "spins opposed in all of the Fe–Fe pairs at 2.72 Å, none at 3.85 Å and all at 5.26 Å", "energy_meV_per_magnetic_atom": 125}]}, "structure": {"cell": {"a": 3.896, "c": 10.414}, "sites": [["Ca", "2a", 0, 0, 0], ["Fe", "4d", 0, 0.5, 0.25], ["Si", "4e", 0, 0, 0.3795]], "relaxed_in": "r²SCAN", "starting_structure": "a calculated one from the Materials Project"}, "ground_state": {"method": "r²SCAN", "program": "dft", "energy_above_hull_meV_per_atom": 33}, "notes_on_the_results": {"notes": ["By their coarse meshes of k-points, the list's energies can be several meV off.", "Spins are opposed in half of the Fe–Fe pairs at 2.75 Å and in half at 3.90 Å. The spins form (101) layers 1.8 Å apart, two up and two down.", "This is the lowest state found from 16 collinear starts. The list's distances and energies, per Fe, are from rougher runs with fewer k-points, on the structure relaxed from parallel spins. With the two compared states relaxed and with the full k-points, this state lies 7.2 meV per Fe below parallel spins. The list leaves out further states, from +114 up.", "In its magnetic order, a distortion strains the crystal by up to 1.4% and shifts atoms by up to 0.08 Å, which is averaged out in the structure that is given."]}}